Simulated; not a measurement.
{"step": "CH3CH2I* → CH2CH2I* + H*", "covered_by": "C2H5*, 5 in the cell, or 4.9 a nm²", "face": "Ru(0001)", "about": "Part of a network of reactions for the thermal atomic layer deposition of Ru on itself. The slab was cut from the crystal at rev-vdW-DF2's lattice (a = 2.711, c = 4.276 Å), and is 6.4 Å thick, with its lowest 50% of atoms held. In rev-vdW-DF2's tests of this slab with Cl, CO and an adatom, a finer k-mesh than the energies' moved an energy of adsorption by up to 0.01 eV (0.5%), a wider cell (where the site was the same) by 0.01 eV (0.6%), and more held layers by 0.07 eV (3.3%), where the percentages are of those energies' mean size.", "method": "Plane-wave PAW DFT in our DFT code. rev-vdW-DF2 made the structures and vibrations, from starts that learned potentials proposed, and r²SCAN+rVV10, optB88-vdW and RPBE are single points on those structures. optB88-vdW is close kin to rev-vdW-DF2, so their agreement shows little. RPBE has no dispersion, so it binds large fragments too weakly, to the slab and to each other. A star marks what is adsorbed. Energies are electronic, with no zero-point energy unless they say so. PET-MAD ran with D3 dispersion. The slab is Ru64, with its lowest 32 atoms held, in a cell of 1.02 nm² by 25 Å, with a dipole correction. Its k-mesh is 2×2 shifted for structures and 3×3 shifted for energies, which are extrapolated from a Gaussian smearing of 0.2 eV. Each energy had a search for lower electronic states. rev-vdW-DF2's also tested for a magnet, and the other methods have spin only where it found one. In a bond or a structure the slab's atoms are marked (s) and the layer's (l), and z is from the slab's highest atom under the layer alone. Atoms count as bonded within 1.22 times the sum of their covalent radii plus 0.1 Å, and hollows of different stacking aren't told apart. Wavenumbers are with the slab held still, so by the reduced mass the stretch of a bond to one of its atoms is too low, by up to about half where that atom is much the lighter. The layer is held still too, so the stretch of a heavy atom's bond to one of its light atoms can be several times too low. The layer's copies are spectators, and whatever the equation names is added to them. Every structure has that same count, which stay whole on the slab but are arranged anew, and its energy is taken against the layer alone, as its own search arranged it, which needn't be the lowest way. What is added can squeeze the spectators into the rest of a small cell, which can cost more than on a wide face at this coverage. Only a metal atom that is added, bare or in a complex, may bond to spectators, and not if one of its ligands is their like. Any other bond to one counts as another species, and so as another step. Whether such a layer would form, or last at a process's temperature, isn't tested here. Each reactant and product is at its lowest found, in a cell of its own with the whole layer.", "the_layer_alone_in_rev-vdW-DF2": {"copies_by_their_bonds": {"C to 3 Ru; H to 1 Ru": 2, "C to 2 Ru": 1, "C to 3 Ru; H to 1 Ru (×2)": 1, "C to 1 Ru": 1}}, "search": "The learned potential PET-MAD began 18 scans and 40 guesses with the bonds half made, tried tops in 80 further arrangements of the spectators, and refined the lowest. DFT tried 2 of its lowest paths, and a lower one may exist. Moves between sites, of the spectators too, are taken to be faster than the step.", "known_errors": ["Against 15 barriers of small molecules on Ru, Rh, Ir and NiAl, derived from measurements (three are those of functionals that match molecular beams, one of them RPBE), the mean absolute error was 0.41 eV (46% of the mean size) in rev-vdW-DF2, 0.50 (55%) in r²SCAN+rVV10, 0.35 (39%) in optB88-vdW and 0.16 (18%) in RPBE. On average rev-vdW-DF2 put the 7 from the gas 0.56 eV (77%) too low, the 5 splittings on the surface 0.29 eV (31%) too low and the 3 recombinations 0.28 eV (22%) too high. In rev-vdW-DF2, 29 differences between them of over 0.2 eV (0.87 on average) were 58% off, and 86% had the right sign. So rev-vdW-DF2 missed our pass mark (0.2 eV and 25%, with differences under 50% off and 85% right in sign). RPBE met it. Trends between faces are barely tested. No measured case had a halogen, a precursor or a large ligand, or was on Mo or a silicide.", "That check is of clean faces. Among spectators only two values were checked, water's binding among O on Ru and CO's barrier to burning among O on Rh (with 0.44 of a layer, against the measured 0.5), and the mean absolute error was 0.18 eV (20% of the mean size) in rev-vdW-DF2, 0.33 (37%) in r²SCAN+rVV10, 0.18 (21%) in optB88-vdW and 0.27 (30%) in RPBE. These are too few for a pass.", "A lower arrangement may exist. A fragment that is no step's reactant has seldom had such a start.", "Of 161 random states and tops on covered faces, a search twice as long from another seed found one lower by over 0.1 eV for 29 (18%), by 1.12 eV at most, and only a higher one for 25. It found one for 1 of the 2 that had none.", "In 14 random cases with no spin in the narrower cells, VASP's r²SCAN+rVV10 gave the saddles' heights over their two ends within 0.008 eV of this program's on average (1.0% of their mean size), and 0.04 eV at worst."], "outcome": "The top is a saddle that was converged on DFT's forces, with a negative curvature along its mode. DFT relaxations from its two sides gave the structures before and after it. Those could stop at 0.05 eV/Å, so either may be a shelf and no true minimum.", "top_above_the_reactants_eV": {"covered": {"rev-vdW-DF2": 1.11, "r²SCAN+rVV10": 1.13, "optB88-vdW": 1.13, "RPBE": 1.56, "range": "0.45 eV, 37% of their mean size (0.02 eV without RPBE)"}, "clean": {"rev-vdW-DF2": 0.1, "r²SCAN+rVV10": 0.13, "optB88-vdW": 0.11, "RPBE": 0.17}}, "top_above_the_free_molecule_eV": {"covered": {"rev-vdW-DF2": 0.27, "r²SCAN+rVV10": 0.1, "optB88-vdW": 0.22, "RPBE": 2.01, "range": "1.91 eV, 294% of their mean size (0.17 eV without RPBE)", "signs": "agree"}, "clean": {"rev-vdW-DF2": -1.33, "r²SCAN+rVV10": -1.51, "optB88-vdW": -1.28, "RPBE": -0.28}}, "top_above_the_products_eV": {"covered": {"rev-vdW-DF2": 0.63, "r²SCAN+rVV10": 0.72, "optB88-vdW": 0.59, "RPBE": 0.48, "range": "0.24 eV, 40% of their mean size (0.13 eV without RPBE)"}}, "reaction_energy_eV": {"covered": {"rev-vdW-DF2": 0.48, "r²SCAN+rVV10": 0.41, "optB88-vdW": 0.54, "RPBE": 1.08, "range": "0.67 eV, 107% of their mean size (0.13 eV without RPBE)", "signs": "agree"}}, "rise_of_the_top_from_the_clean_face_eV": {"rev-vdW-DF2": 1.59, "r²SCAN+rVV10": 1.61, "optB88-vdW": 1.5, "RPBE": 2.29, "range": "0.79 eV, 45% of their mean size (0.11 eV without RPBE)", "signs": "agree"}, "rates": {"about": "By transition-state theory, at kT/h over the highest in free energy of the top and the two sides, with no tunnelling, diffusion or count of equivalent paths. Where two fragments meet, a constant is per site, and is to be multiplied by both coverages. The adsorbate's atoms vibrate harmonically on a rigid slab, with imaginary modes and those under 50 cm⁻¹ raised to that, which understates the entropy of what is loosely bound. They leave out the layer's own vibrations and the entropy of its arrangements.", "°C": [200, 300, 400], "forward": {"rev-vdW-DF2_zero_point_change_to_the_top_eV": -0.16, "rev-vdW-DF2_prefactor_over_the_top_at_300_°C_per_s": "6.8e+11", "log10_rate_constant_per_s": {"rev-vdW-DF2": [1.6, 3.4, 4.7], "r²SCAN+rVV10": [1.4, 3.3, 4.6], "optB88-vdW": [1.5, 3.3, 4.6], "RPBE": [-3.1, -0.5, 1.4], "range": [4.7, 3.9, 3.3], "range_without_RPBE": [0.2, 0.1, 0.1]}}, "backward": {"rev-vdW-DF2_zero_point_change_to_the_top_eV": -0.01, "rev-vdW-DF2_prefactor_over_the_top_at_300_°C_per_s": "1.5e+13", "log10_rate_constant_per_s": {"rev-vdW-DF2": [6.5, 7.7, 8.6], "r²SCAN+rVV10": [5.5, 6.9, 7.9], "optB88-vdW": [6.9, 8.1, 8.9], "RPBE": [8.1, 9.1, 9.7], "range": [2.6, 2.2, 1.8], "range_without_RPBE": [1.4, 1.2, 1.0]}}, "from_the_gas": {"about": "Of an ideal gas that is trapped at every collision, and then either leaves or takes this step, on 15 sites a nm². It assumes a free way to where the path begins, which may be a ready hole in the layer, so the real chance may be orders of magnitude lower.", "collisions_per_site_and_s_at_10_Pa": [6500.0, 5900.0, 5400.0], "log10_chance_per_collision_if_the_way_in_is_free": {"rev-vdW-DF2": [-6.3, -5.9, -5.6], "r²SCAN+rVV10": [-4.5, -4.4, -4.3], "optB88-vdW": [-5.8, -5.5, -5.3], "RPBE": [-24.8, -21.2, -18.6], "range": [20.3, 16.8, 14.3], "range_without_RPBE": [1.8, 1.5, 1.3]}}}, "in_rev-vdW-DF2": {"apart": {"CH3CH2I*": "I to 3 Ru", "CH2CH2I*": "C to 2 Ru; H to 1 Ru; I to 1 Ru", "H*": "H to 3 Ru"}, "along_the_path": {"before": {"eV_against_the_top_on_the_structures_mesh": -0.76, "parting_C1–H2_Å": 1.11, "bonded": "I to 1 Ru"}, "top": {"eV_against_the_top_on_the_structures_mesh": 0.0, "parting_C1–H2_Å": 1.56, "bonded": "C to 1 Ru; H to 1 Ru; I to 1 Ru"}, "after": {"eV_against_the_top_on_the_structures_mesh": -0.42, "parting_C1–H2_Å": 2.27, "bonded": "C to 1 Ru; H to 3 Ru; I to 1 Ru"}}, "at_the_top": {"bonds_to_the_slab_Å": {"C1–Ru(s)": [2.38], "H2–Ru(s)": [1.73], "I8–Ru(s)": [2.64]}, "own_bonds_Å": {"C1–H3": 1.09, "C1–H4": 1.1, "C1–C5": 1.5, "C5–H6": 1.1, "C5–H7": 1.1, "C5–I8": 2.28}, "bader_charge_e": -0.16, "bader_charges_e": {"C1": -0.15, "H2": -0.05, "H3": 0.03, "H4": 0.01, "C5": -0.12, "H6": 0.03, "H7": 0.03, "I8": 0.06}, "work_function_eV": {"the_layer_alone": 3.69, "with_it": 3.59}, "wavenumbers_cm-1": "951i 57 71 117 160 202 272 293 339 438 710 775 919 1001 1004 1082 1186 1380 1412 1591 2943 2971 3034 3060", "to_the_nearest_spectators_Å": ["H4–H(l) 2.06", "H4–H(l) 2.21", "I8–H(l) 2.82"], "structure_Å": "C1 0.00 0.00 2.37; H2 -0.43 -0.96 1.23; H3 0.27 1.06 2.42; H4 0.90 -0.59 2.62; C5 -1.09 -0.34 3.34; H6 -1.23 -1.42 3.50; H7 -1.02 0.18 4.31; I8 -3.13 0.34 2.59; Ru(s) -0.15 0.24 0.01; Ru(s) -2.88 0.25 -0.03; H(l) 2.81 -1.31 2.37; H(l) 0.94 -2.80 2.70; H(l) -5.79 1.24 2.85"}}, "notes": ["On the clean face, the saddle's mode hardly changes the reacting C–H distance, so it's mainly another motion, such as a turn, a slide or an approach to the slab.", "In RPBE the reactant lies above the free molecule at this structure, so barriers and rates from that state mean little there."], "doubts": ["The barrier to getting through the layer from the gas has no estimate here, and may be what limits this step.", "Some of these results are doubtful; see the notes after them."], "notes_on_the_results": {"doubts": ["In rev-vdW-DF2 3 of 5 starts of CH2CH2I* didn't stay as they were. The lowest of those became C2H4* + I*, 1.27 eV below the given state, which may be short-lived."]}, "run_times": ["a search for a fragment's layers with the learned potential PET-MAD (141 atoms): 2,943 s on 16 vCPUs (AMD EPYC).", "anneals by molecular dynamics, and relaxations with a learned potential, and not DFT (99 atoms): 108 s on one shared H100.", "relaxations with a learned potential, and not DFT (99 atoms): 2 s on one shared H100.", "rev-vdW-DF2 relaxation of a slab in our DFT code, 5 runs (99 atoms): 84 to 270 s each on 16 vCPUs (AMD EPYC, Intel Xeon).", "rev-vdW-DF2 single point on a slab in our DFT code, with a search for lower electronic states, 3 runs (99 to 107 atoms): 53 to 345 s each on 16 vCPUs (AMD EPYC, Intel Xeon).", "a search for a fragment's poses with the learned potential PET-MAD (72 atoms): 176 s on 16 vCPUs (AMD EPYC).", "a search for a step's saddles with the learned potential PET-MAD, 2 runs (72 to 107 atoms): 587 to 1,649 s each on 16 vCPUs (AMD EPYC, Intel Xeon).", "a search for a fragment's poses among spectators with the learned potential PET-MAD (107 atoms): 464 s on 16 vCPUs (AMD EPYC).", "rev-vdW-DF2 search for a saddle and its ends in our DFT code, with the learned potential PET-MAD choosing the steps (107 atoms): 1,026 s on 16 vCPUs (AMD EPYC).", "r²SCAN+rVV10 single point on a slab in our DFT code, with a search for lower electronic states, 2 runs (99 to 107 atoms): 129 to 244 s each on 16 vCPUs (AMD EPYC, Intel Xeon).", "optB88-vdW single point on a slab in our DFT code, with a search for lower electronic states, 2 runs (99 to 107 atoms): 46 to 55 s each on 16 vCPUs (AMD EPYC).", "RPBE single point on a slab in our DFT code, with a search for lower electronic states, 2 runs (99 to 107 atoms): 39 to 93 s each on 16 vCPUs (AMD EPYC, Intel Xeon).", "rev-vdW-DF2 force constants of an adsorbate by finite differences in our DFT code, 2 runs (107 atoms): 346 to 578 s each on 16 vCPUs (AMD EPYC)."]}